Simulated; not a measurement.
{"formula": "Fr2Bi2O5", "space_group": "P1", "property": "refractive index and optical absorption", "method": {"name": "r²SCAN by independent particles, moved to HSE06's gap, without excitons, local fields, phonons or spin–orbit coupling", "program": "dft", "known_error": "In our tests on 54 crystals with direct gaps over 1.2 eV, it missed the refractive index measured below the gap by 3% on average, while Abbe numbers were about a quarter too high, and absorption near the edge was often only half the measured."}, "notes": ["If p, d or f levels of Bi form a band edge, spin–orbit coupling mixes them, which can brighten a weak or forbidden transition, though not one that parity forbids.", "The onsets share the error of HSE06's gap. In our tests on 150 semiconductors to which it gave 1 to 4 eV, HSE06 missed the measured gap by 0.3 eV on average, and was up to about 1 eV too narrow in ionic ones.", "Coordinates of k are in the reciprocal axes of the conventional cell.", "The remaining notes are on the crystal's structure and ground state.", "Nearly all the compounds of Fr from which the hull is built are copies of like elements' compounds, so a missing competing phase is likelier than usual.", "The gap in r²SCAN is typically 20 to 30% too narrow, by our tests."], "caution": "Some of these results are doubtful; see the notes after them.", "structure": {"cell": {"a": 5.909, "b": 6.651, "c": 6.955, "alpha": 65.49, "beta": 69.51, "gamma": 62.05}, "sites": [["Fr", "1a", 0, 0, 0], ["Fr", "1a", 0.2302, 0.281, 0.2864], ["Bi", "1a", 0.42, 0.5265, 0.6177], ["Bi", "1a", 0.7677, 0.7611, 0.6956], ["O", "1a", 0.0557, 0.4827, 0.8569], ["O", "1a", 0.0972, 0.8522, 0.5037], ["O", "1a", 0.5041, 0.5719, 0.8647], ["O", "1a", 0.5524, 0.0525, 0.7907], ["O", "1a", 0.6929, 0.7449, 0.4373]], "relaxed_in": "r²SCAN", "starting_structure": "a guess, made by putting other elements into another crystal's structure, with its cell estimated from like compounds, by learned potentials and a fit to DFT's volumes"}, "values": {"refractive_index_at_long_wavelengths": 1.95, "electronic_permittivity": 3.8, "refractive_index_at_589_nm": 2.04, "refractive_index_at_589_nm_by_polarisation": {"nearly perpendicular to the ab plane": 1.94, "at 27° from a": 2.06, "at 10° from b": 2.1}, "birefringence_at_long_wavelengths": 0.111, "birefringence_at_589_nm": 0.159, "abbe_number": 12, "onset_of_direct_absorption_at_1_per_μm_eV": 3.32, "onset_above_band_gap_eV": 0.2, "onset_of_direct_absorption_at_10_per_μm_eV": 3.34, "direct_absorption_at_589_nm_per_μm": 0, "efficiency_of_an_ideal_solar_cell_0.5_μm_thick_by_direct_absorption_percent": 1.9}, "ground_state": {"method": "r²SCAN", "program": "dft", "energy_above_hull_meV_per_atom": 5, "magnetic_order": "none"}, "notes_on_the_results": {"notes": ["Every transition is moved up by 0.90 eV, which makes the least direct gap 3.32 eV, as in HSE06. The band gap in HSE06 is 3.12 eV, and without phonons nothing is absorbed between the two.", "The transition across r²SCAN's least direct gap, at a point near k = (0.19, 0.34, 0.07), is weak: its Kane energy 2|p|²/m is 0.61 eV, as a mean over polarisations. No transition at that point up to 3.0 eV higher has a mean Kane energy of 1 eV. But absorption is strong just above that gap, so the transition across the least direct gap doesn't describe the edge.", "The polarisations' onsets lie close together: their spread, from where one reaches 1 per μm to where all do, is 0.03 eV.", "Up to 10 eV, the mean ε₂, smoothed by 0.1 eV, has peaks of 3.6 at 3.5 eV, 2.7 at 4.3 eV, 4.1 at 6.6 eV and 3.7 at 9.2 eV.", "Sunlight (AM1.5G) offers 1.3 mA/cm² above the band gap of 3.12 eV, of which a film 500 nm thick on a mirror, with no reflection at its front, absorbs 0.8 by direct transitions. With only the radiative loss of a perfect absorber with that gap, a film's efficiency would be 1.9%.", "Spin–orbit coupling, which is left out, narrows the least direct gap by 0.09 eV, and may move the onsets by as much."]}, "run_times": {"this_property": ["HSE06 single point with band energies (9 atoms, 48 k-points, bands at 6 k-points): 12 s on 16 vCPUs (AMD EPYC).", "r²SCAN single point with independent-particle optics, 2 runs (9 atoms, 80 k-points): 58 s (1 k-point for the optics, 16 empty bands) and 11 min (41 empty bands, k·p interpolation between the k-points) on 4 vCPUs (Intel Xeon).", "Together these used 51 vCPU-minutes."]}}